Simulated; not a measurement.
{"formula": "CaEu(OH)2Cl2", "space_group": "P3m1", "property": "effective masses", "method": {"name": "r²SCAN without spin–orbit coupling or phonons, as the bare bands' conductivity masses, averaged over each edge's carriers at 300 K", "program": "The DFT code and BoltzTraP2 26.3.1", "known_error": "We have no test on magnets or on bands as narrow as its holes', whose masses depend strongly on the functional, and whose real carriers often hop as small polarons."}, "notes": ["A carrier's mass is the harmonic mean over directions.", "The distance to the next band is the least at one k-point, among the states within 0.1 eV of the edge.", "A density-of-states mass is that of one band with both spins which would hold as many carriers.", "Spin–orbit coupling on its heavy atoms can change the masses markedly.", "The moments are held in their order, which a real crystal may have lost at 300 K. Another order, even of nearly the same energy, can halve or double a heavy mass.", "Values are capped at 50 mₑ. A heavier mass is only rough, and the interpolation's noise can make it far too light.", "r²SCAN puts europium's filled 4f states too high, so the holes here may be theirs where a real crystal's aren't.", "The remaining notes are on the crystal's structure and ground state.", "r²SCAN can make the volume of a compound of divalent Eu 5% too small.", "r²SCAN puts europium's filled 4f states too high, so the real gap may be much wider than r²SCAN's.", "r²SCAN can choose the wrong magnetic order, or give one to a crystal that really has none."], "caution": "Some of these results are doubtful; see the notes after them.", "structure": {"cell": {"a": 3.987, "c": 9.823}, "sites": [["Ca", "1a", 0, 0, 0], ["Eu", "1b", "1/3", "2/3", 0.5002], ["O", "1c", "2/3", "1/3", 0.4258], ["O", "1c", "2/3", "1/3", 0.9407], ["H", "1c", "2/3", "1/3", 0.3274], ["H", "1c", "2/3", "1/3", 0.8423], ["Cl", "1a", 0, 0, 0.695], ["Cl", "1b", "1/3", "2/3", 0.1814]], "relaxed_in": "r²SCAN", "starting_structure": "a calculated one from the Open Quantum Materials Database"}, "values": {"electron_mass_mₑ": 0.43, "electron_masses_by_direction_mₑ": {"in the ab plane": 0.42, "along c": 0.44}, "electron_density_of_states_mass_mₑ": 0.27, "effective_density_of_conduction_states_at_300_K_per_cm3": 3.5e+18, "conduction_bottom_at": "Γ", "distance_to_the_next_conduction_band_of_its_spin_eV": 0.7, "distance_to_the_conduction_bottom_of_the_other_spin_eV": 0.16, "hole_mass_mₑ": 21, "hole_masses_by_direction_mₑ": {"in the ab plane": 14, "along c": "over 50"}, "hole_density_of_states_mass_mₑ": 15, "effective_density_of_valence_states_at_300_K_per_cm3": 1.4e+21, "valence_top_at": "K", "distance_to_the_next_valence_band_of_its_spin_eV": 0.01, "distance_to_the_valence_top_of_the_other_spin_eV": "over 3"}, "ground_state": {"method": "r²SCAN", "program": "dft", "energy_above_hull_meV_per_atom": 9, "magnetic_order": "ferromagnetic", "kind_of_order_is_decided_in_this_method": false}, "notes_on_the_results": {"notes": ["Holes, whose edge lies at K: 14.2 mₑ in the ab plane and 17000 along c, with a harmonic mean of 21.3. Their density-of-states mass, that of one band with both spins which would hold as many carriers as all their valleys do, is 14.8 mₑ. At the edge's own wavevector, the next band of its spin lies 0.14 eV lower. Among the states within 0.1 eV of the edge, that vertical distance falls to about 0.01 eV. The other spin's edge lies about 4.95 eV lower.", "HSE06 puts the valence top at H, so the holes' masses may differ from these.", "The gap of these bands, 0.90 eV, is well under HSE06's, 2.69, so their edges may be other states than the real ones, or have other shapes.", "The remaining notes are on the crystal's structure and ground state.", "The magnetic order is undecided, since the lowest states are too close to rank with confidence.", "The gap depends on the order: in r²SCAN and on the same k-points, another state, with opposed spins and no net moment, has a gap that is 0.07 eV wider."]}, "run_times": {"this_property": ["r²SCAN single point with band energies, 4 runs (8 atoms, 400 k-points, spin-polarised): from 6 s (bands at 60 k-points) to 12 s (bands at 320 k-points) on 16 vCPUs (AMD EPYC), summing to 34 s.", "r²SCAN single point with band energies (8 atoms, 400 k-points, bands at 29 k-points, spin-polarised): 50 s on 4 vCPUs (Intel Xeon).", "BoltzTraP2, band interpolation and Boltzmann transport (8 atoms, 9 bands, 118 irreducible k-points): 14 s on 4 vCPUs (Intel Xeon).", "Together these used 13 vCPU-minutes."]}}